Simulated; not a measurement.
{"formula": "RhV2S6", "space_group": "C2/m", "property": "plasma frequency and Fermi velocity", "method": {"name": "r²SCAN+rVV10", "program": "The DFT code and BoltzTraP2 26.3.1", "known_error": "In our tests on 28 metals, its plasma frequencies missed the measured ones by 13% in the median and were mostly too high, most of all in the magnets Fe and FeSn, at 1.7 and 2.6 times the measured."}, "notes": ["BoltzTraP2 interpolated the bands from 992 irreducible k-points. The sums over the Fermi surface are at 300 K, without spin–orbit coupling. The plasma frequency is Drude's, unscreened. All electrons are taken to have one mean free path λ, which isn't calculated. Correlations that make electrons heavier are left out."], "structure": {"cell": {"a": 11.824, "b": 3.02, "c": 9.664, "beta": 115.86}, "sites": [["Rh", "2a", 0, 0, 0], ["V", "4i", 0.3221, 0, 0.7082], ["S", "4i", 0.0106, 0, 0.2437], ["S", "4i", 0.2154, 0, 0.1305], ["S", "4i", 0.3315, 0, 0.4561]], "relaxed_in": "r²SCAN+rVV10", "starting_structure": "a calculated one from the Alexandria database"}, "values": {"plasma_frequency_eV": 2.24, "rms_fermi_velocity_1e5_m_per_s": 2.81, "resistivity_times_mean_free_path_1e-16_ohm_m2": 31.0, "lowest_plasma_frequency_eV": 0.93, "highest_plasma_frequency_eV": 3.42, "resistivity_times_mean_free_path_along_best_axis_1e-16_ohm_m2": 13.8, "resistivity_times_mean_free_path_along_worst_axis_1e-16_ohm_m2": 131}, "ground_state": {"method": "r²SCAN+rVV10", "program": "dft", "energy_above_hull_meV_per_atom": 147, "magnetic_order": "none"}, "notes_on_the_results": {"notes": ["The plasma frequency is 3.42 eV along b, 1.57 at 18° from the normal to the ab plane and 0.93 at 18° from a, with a root mean square of 2.24. On their own k-mesh, these sums have 0.42 states per eV and atom at the Fermi level.", "The resistivity times λ is 13.8 × 10⁻¹⁶ Ω m² along b, 59.9 at 19° from [101] and 131 at 6° from [10−1], with a harmonic mean of 31.0."]}, "run_times": {"this_property": ["r²SCAN+rVV10 single point with band energies, 5 runs (9 atoms, 300 k-points): from 7 s (bands at 137 k-points) to 22 s (bands at 992 k-points) on 16 vCPUs (AMD EPYC), summing to 71 s.", "BoltzTraP2, band interpolation and Boltzmann transport, 3 runs (9 atoms, 3 bands): from 3 s (137 irreducible k-points) to 4 s (992 irreducible k-points) on 4 vCPUs (Intel Xeon), summing to 10 s.", "Together these used 20 vCPU-minutes."]}}